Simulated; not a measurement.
{"formula": "MgRhPd14", "space_group": "Amm2", "property": "electric field gradients and quadrupole couplings", "method": {"name": "r²SCAN", "program": "our DFT code", "known_error": "In our tests on 74 crystals, none a known magnet or with a U, 83 quadrupole couplings lay typically 10% from the measured ones, but small ones can be far off, and in four salts with nearly degenerate d orbitals Fe's Mössbauer splittings were mostly 1.6 to 3 times too large."}, "notes": ["The gradients are for atoms at rest. Vzz is the tensor's principal value of largest size. A coupling is the size of eQVzz/h, for the isotope's tabulated quadrupole moment Q (Stone, IAEA, INDC(NDS)-0833, 2021). A site's number counts its element's sites in the structure's order.", "The gradients are those of the magnetic state, whose order, uneven filling of the orbitals or slight distortion can give a site a gradient or an asymmetry that the structure's symmetry forbids. Where it makes a site's atoms differ, the largest is given. An NQR line leaves out the hyperfine field of that order, which would split it.", "The remaining notes are on the crystal's structure and ground state.", "r²SCAN can give a metal moments that are too large, or that the real one lacks, and can choose the wrong order."], "caution": "Some of these results are doubtful; see the notes after them.", "structure": {"cell": {"a": 9.064, "b": 5.528, "c": 9.555}, "sites": [["Mg", "2a", 0, 0, 0], ["Rh", "2a", 0, 0, 0.4992], ["Pd", "2b", 0.5, 0, 0.1657], ["Pd", "2b", 0.5, 0, 0.665], ["Pd", "4c", 0.2472, 0, 0.3339], ["Pd", "4c", 0.2497, 0, 0.8335], ["Pd", "4d", 0, 0.2501, 0.7513], ["Pd", "4e", 0.5, 0.2499, 0.9154], ["Pd", "8f", 0.2461, 0.2494, 0.5822]], "relaxed_in": "r²SCAN", "starting_structure": "a calculated one from the Alexandria database"}, "values": {"sites": {"Mg": {"Vzz_1e21_V_per_m2": 0.28, "asymmetry": 0.04, "Vzz_axis": "along c", "isotope": "25Mg", "quadrupole_coupling_size_MHz": 1.33, "highest_NQR_line_MHz": 0.399}, "Rh": {"Vzz_1e21_V_per_m2": -4.08, "asymmetry": 0.82}, "Pd1": {"Vzz_1e21_V_per_m2": -1.53, "asymmetry": 0.39, "isotope": "105Pd", "quadrupole_coupling_size_MHz": 24.4, "highest_NQR_line_MHz": 7.12}, "Pd2": {"Vzz_1e21_V_per_m2": -0.96, "asymmetry": 0.79, "isotope": "105Pd", "quadrupole_coupling_size_MHz": 15.3, "highest_NQR_line_MHz": 4.19}, "Pd3": {"Vzz_1e21_V_per_m2": 1.26, "asymmetry": 0.26, "isotope": "105Pd", "quadrupole_coupling_size_MHz": 20.0, "highest_NQR_line_MHz": 5.93}, "Pd4": {"Vzz_1e21_V_per_m2": 0.66, "asymmetry": 0.45, "isotope": "105Pd", "quadrupole_coupling_size_MHz": 10.5, "highest_NQR_line_MHz": 3.04}, "Pd5": {"Vzz_1e21_V_per_m2": 2.37, "asymmetry": 0.53, "isotope": "105Pd", "quadrupole_coupling_size_MHz": 37.9, "highest_NQR_line_MHz": 10.8}, "Pd6": {"Vzz_1e21_V_per_m2": -0.79, "asymmetry": 0.97, "isotope": "105Pd", "quadrupole_coupling_size_MHz": 12.6, "highest_NQR_line_MHz": 3.35}, "Pd7": {"Vzz_1e21_V_per_m2": 1.25, "asymmetry": 0.79, "isotope": "105Pd", "quadrupole_coupling_size_MHz": 19.9, "highest_NQR_line_MHz": 5.44}}}, "ground_state": {"method": "r²SCAN", "program": "our DFT code", "energy_above_hull_meV_per_atom": 37, "magnetic_order": "ferromagnetic"}, "notes_on_the_results": {"notes": ["The gradient at Pd1, Pd2, Pd3, Pd4, Pd5, Pd6 and Pd7 is what is left of large parts that cancel. In our repeats of gradients over 0.3 × 10²¹ V/m² that passed our other checks, our DFT code's and VASP's sizes differed by over a quarter at 3 of 36 sites of Pd and 12 of 55 of Pt.", "At Rh, Pd1, Pd2, Pd3, Pd4, Pd5, Pd6 and Pd7, a coarser mesh of k-points may change the gradient by up to a quarter, or by 0.04 × 10²¹ V/m² where it is small.", "Where the asymmetry is near 1, Vzz's sign and axis say little.", "The remaining notes are on the crystal's structure and ground state.", "The ground state leaves out spin–orbit coupling, which is strong on Rh, and can change or remove the moments, and with them the order and any gap."]}, "run_times": {"this_property": ["Our DFT code, r²SCAN single point with electric field gradients, 2 runs (16 atoms, spin-polarised): 4.2 min (360 k-points) and 8.7 min (864 k-points) on 16 vCPUs (Intel Xeon)."]}}